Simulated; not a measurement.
{"formula": "La2YMg5", "space_group": "I4/mmm", "property": "optical response and colour of a metal", "method": {"name": "r²SCAN", "program": "dft", "known_error": "In our tests on 21 metals, its reflectance near 633 nm missed the measured one by 4 percentage points in the median, but by 19 to 28 in copper, TiN and AuAl₂, and in an earlier test by 38 in VN."}, "notes": ["The spectrum is that of independent particles, without local fields or spin–orbit coupling. The free electrons' damping isn't calculated, but taken as 0.1 eV. The transitions between bands are smeared by 0.1 eV, and their lifetimes, which would smooth peaks and dips, are left out.", "A reflectance is a flat surface's at normal incidence, and the colour is that of its mirror reflection in daylight. They and ε are means over polarisations. The film is free-standing and has that mean ε, and the sunlight is AM1.5G. The sphere is far smaller than the wavelength, and a value for a range is a mean over photon energy. The dip is the lowest clear local minimum from 390 to 750 nm, and its place is only rough.", "These are the figures of the magnetic order that is given, and can change much with that order. The plasma energy and colour can be far off if the moments are false. r²SCAN misplaces the f levels of La, so the transitions from or to them are unreliable.", "The lowest plasmon is taken as the first energy at which ε₁ rises through zero with an ε₂ under 2, or under 5 if that zero is sharp. The strongest peak of energy loss can lie far higher. Over 8 eV ε₁ often grazes zero, so the plasmon can be many eV wide, and another zero could have counted. Its energy hasn't been tested against measurement."], "caution": "The crystal's structure or ground state is in some doubt; see the notes after the results.", "structure": {"cell": {"a": 5.203, "c": 16.545}, "sites": [["La", "4e", 0, 0, 0.2615], ["Y", "2a", 0, 0, 0], ["Mg", "2b", 0, 0, 0.5], ["Mg", "8g", 0, 0.5, 0.1113]], "relaxed_in": "r²SCAN", "starting_structure": "a calculated one from the Alexandria database"}, "values": {"unscreened_plasma_energy_of_free_electrons_eV": 2.92, "least_unscreened_plasma_energy_over_polarisations_eV": 2.43, "polarisation_of_plasmon_and_onset": "across c", "lowest_plasmon_eV": 10.89, "interband_onset_eV": null, "reflectance_percent": {"450 nm": 59, "550 nm": 62, "633 nm": 59, "650 nm": 60}, "permittivity_at_633_nm": {"ε1": -5.0, "ε2": 20}, "dip_in_reflectance": {"wavelength_nm": 740, "reflectance_percent": 59}, "interband_ε2": {"0.5 eV": 61, "0.75 eV": 50, "1 eV": 35, "1.25 eV": 30, "1.5 eV": 25, "2 eV": 20, "3 eV": 8.4, "5 eV": 4.4}, "plasmonic_quality_−ε1/ε2_at_633_nm": 0.25, "colour_CIELAB": {"L*": 83, "a*": -4, "b*": 3, "C*": 5}, "sunlight_absorbed_by_an_opaque_piece_percent": 38, "daylight_through_a_10_nm_film_percent": 23, "width_of_hyperbolic_range_eV": 0.0, "absorption_of_a_small_sphere_in_water_um2_per_um3": {"400 to 700 nm": 20, "700 to 1350 nm": 5.3}, "mean_interband_ε2_from_800_to_2500_nm": 38}, "ground_state": {"method": "r²SCAN", "program": "dft", "energy_above_hull_meV_per_atom": 46, "magnetic_order": "ferromagnetic", "kind_of_order_is_decided_in_this_method": false}, "notes_on_the_results": {"notes": ["The free electrons' plasma energy is 2.92 eV (3.1 across c and 2.4 along c). The plasmon is given for light polarised across c, where the crystal conducts best. With the transitions between bands, the lowest plasmon lies at 10.89 eV, where that polarisation's ε₁ rises through zero and ε₂, with the free electrons' part, is 0.19.", "Up to 8 eV, the mean ε₂ of the transitions between bands has a local peak of 7.1 at 4.5 eV. For light polarised across c, the ε₂ of the transitions between bands is already over 1 at 0.3 eV, the lowest energy that is looked at, so no onset is given. A clear window, in which it stays under 1 just above the plasmon, is looked for only where the plasmon lies under 5 eV.", "At 633 nm, depending on the polarisation, it reflects 58% across c and 62% along c, a contrast of 4 points.", "Between 0.5 and 5 eV, a small sphere of it in water absorbs with its most prominent peak at 4.00 eV, where its cross-section for each volume is 78 μm² per μm³ and ε is −1.3 + 4.4i for the polarisation that absorbs most. By 5 eV that cross-section has risen further, to 124. The sphere's plasmon needs ε₁ near −3.5 and a small ε₂.", "From 0.36 eV to 0.75 eV, ε₁ is negative for one polarisation and positive for another. But to count as hyperbolic it has to be larger in size than ε₂ in both, and no such range is 0.05 eV wide. Within that stretch it comes nearest at 0.56 eV, where ε is −18 + 57i across c and 18 + 67i along c.", "The remaining notes are on the crystal's structure and ground state.", "The magnetic order is undecided, since the lowest states are too close to rank with confidence. DFT often gives a metal weak moments that the real one lacks, so this one's may not be real."]}, "run_times": {"this_property": ["r²SCAN single point with independent-particle optics (8 atoms, 392 k-points, 196-point k-mesh for the optics, 134 bands, k·p interpolation between the k-points, spin-polarised): 2.2 min on 4 vCPUs (AMD EPYC)."]}}